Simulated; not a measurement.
{"material": "amorphous Ca₀.₆Hf₀.₄O₁.₄ on monolayer MoTe₂", "family": "amorphous insulators on monolayer channels", "design": {"channel": "MoTe2", "host": "Ca", "guest": "Hf", "share": 0.4, "nitrogen": 0}, "what": "one periodic stack of amorphous Ca₀.₆Hf₀.₄O₁.₄ and monolayer MoTe₂, with two interfaces", "formula": "Ca36Hf24Mo12H8O88Te24", "method": "A stack is periodic, with one perfect trigonal prismatic sheet of 12 formula units between the two faces of a film of the insulator. The film was melted and quenched alone by the learned potential PET-MAD, with every mass set to 25 u, and four hydrogens on each face, which extra anions balance (two H₂O in an oxide). Restraints kept it within 21 Å, the anions apart, and each hydrogen on an anion near its face. That potential, with D3's dispersion, laid the sheet on the film and set the stack's height. Then r²SCAN+rVV10 relaxed its atoms for up to about eight steps at Γ, and r²SCAN at one other k-point lined up the sheet and the film's middle by the potentials at their atoms. The insulator's edges are medians over 6 cells of the glass alone, which PET-MAD quenched and r²SCAN relaxed. They are from PBE0 with 1/ε∞ of exact exchange, in one snapshot of PET-MAD's zero-point and 300 K vibrations. The sheet is cut from the 2H crystal, as r²SCAN+rVV10 relaxes that. Its edges are the free sheet's in HSE06, each moved as spin–orbit coupling moves r²SCAN's. The code is our DFT code, but for the crystal, the spin–orbit shifts and the glass's ε∞, which are VASP's.", "check_against_measurements": {"summary": "This method failed its check, against 20 barriers for holes by photoemission on MoS₂ and WS₂ of one or more layers. A change of insulator was 1.31 eV off (root mean square), where 0.5 was allowed and predicting no change gives 1.28. The values were 1.0 eV off, and the worst, one each of TiO₂ and ZnO, 2.5 eV. Three changes of channel on silica were 0.95 eV off, against 0.57. Six conduction edges by internal photoemission were from 0.4 eV too low to 1.4 eV too high. These figures are from before hydrogen was tethered to the anions in the melt. The channel's gap, which the barrier for electrons subtracts, is unchecked, as are the density, the permittivity and the bonds.", "properties": {}}, "caveats": ["The barriers rest on the dipoles of the film's faces, which the potential and the assumed amount of hydrogen set, and the standard errors leave that out. The potential feels no long-range field, and nothing keeps a film unpolarised. So a stack's barriers are for the film's middle, between faces whose own can differ by 2 eV. An insulator that is grown on a sheet may meet it quite differently, and its screening of the sheet's gap isn't included.", "A stack has a gap if r²SCAN gives it over 0.3 eV at its one k-point. The others are averaged in, and the mean is unsound if they are the majority.", "By our own rule, a cell is partly crystallised if its cations' strongest Bragg peak is over half a perfect crystal's. Glassy ones have 0.15 to 0.4 of it, and some lie between.", "The hybrid's gaps of these glasses can miss those of real films by about 2 eV either way. Silica's is 9.9 eV against a measured 8.9 (Afanas'ev and Stesmans, 2000).", "The quick quench leaves defects in some films, such as molecules of water, or silicon with under four anions."], "this_stack": {"electron_barrier_ev": 3.232, "hole_barrier_ev": 1.348, "r2scan_gap_at_one_k_point_ev": 1.075}, "mean_of_all_stacks": {"electron_barrier_ev": 2.956, "hole_barrier_ev": 1.628, "percent_with_a_gap": 100.0}, "partly_crystallised": false, "strongest_bragg_peak_of_the_cations": 0.348, "closest_pair_across_without_hydrogen": {"atoms": "Te–O", "angstrom": 2.88}, "hydrogens_on_no_anion": 0, "oxygens_with_two_or_more_hydrogens": 0, "quench_ps": 15.6, "structure_from_learned_potential": {"lattice_angstrom": [[12.271, 0.0, 0.0], [-6.135, 10.627, 0.0], [0.0, 0.0, 25.759]], "sites_fractional": [["Mo", 0.157, 0.6627, 0.0624], ["Te", 0.8237, 0.3293, 0.9918], ["Te", 0.8246, 0.3309, 0.132], ["Mo", 0.3224, 0.9964, 0.0627], ["Te", 0.9921, 0.6642, 0.9917], ["Te", 0.9907, 0.664, 0.1314], ["Mo", 0.1555, 0.1635, 0.0613], ["Te", 0.8248, 0.8298, 0.9914], ["Te", 0.8237, 0.8303, 0.1308], ["Mo", 0.3237, 0.4975, 0.0611], ["Te", 0.9884, 0.1628, 0.9917], ["Te", 0.9868, 0.1604, 0.1301], ["Mo", 0.4921, 0.831, 0.063], ["Te", 0.1564, 0.4962, 0.9917], ["Te", 0.1573, 0.4961, 0.1317], ["Mo", 0.4915, 0.3331, 0.0608], ["Te", 0.1576, 0.9981, 0.9927], ["Te", 0.1566, 0.9985, 0.1319], ["Mo", 0.6581, 0.6637, 0.0611], ["Te", 0.3242, 0.3305, 0.9916], ["Te", 0.3213, 0.3298, 0.1296], ["Mo", 0.8211, 0.9951, 0.0609], ["Te", 0.4912, 0.665, 0.9917], ["Te", 0.4911, 0.6615, 0.1314], ["Mo", 0.659, 0.1634, 0.0622], ["Te", 0.3249, 0.8295, 0.9942], ["Te", 0.3237, 0.8301, 0.1326], ["Mo", 0.8249, 0.4968, 0.0613], ["Te", 0.491, 0.1635, 0.9933], ["Te", 0.4908, 0.1665, 0.1296], ["Mo", 0.9912, 0.8311, 0.0618], ["Te", 0.6588, 0.4976, 0.9911], ["Te", 0.6592, 0.4983, 0.1307], ["Mo", 0.9901, 0.3301, 0.0617], ["Te", 0.6558, 0.9964, 0.9917], ["Te", 0.6579, 0.9973, 0.1325], ["O", 0.0144, 0.3735, 0.6328], ["Ca", 0.3561, 0.065, 0.6138], ["Ca", 0.0773, 0.627, 0.4374], ["Ca", 0.6638, 0.4111, 0.6995], ["Ca", 0.3675, 0.055, 0.3142], ["Ca", 0.157, 0.5002, 0.5726], ["O", 0.6866, 0.1745, 0.7776], ["Ca", 0.2217, 0.2132, 0.2921], ["O", 0.7522, 0.7674, 0.8242], ["Hf", 0.1338, 0.7535, 0.6084], ["O", 0.0185, 0.9628, 0.4717], ["O", 0.1674, 0.0088, 0.3254], ["Hf", 0.435, 0.3945, 0.3783], ["Hf", 0.719, 0.5981, 0.799], ["O", 0.0158, 0.0939, 0.6049], ["Hf", 0.6484, 0.9284, 0.4678], ["O", 0.0389, 0.8216, 0.5697], ["Hf", 0.1011, 0.8274, 0.3473], ["O", 0.4989, 0.536, 0.7032], ["O", 0.7628, 0.1081, 0.6562], ["O", 0.2586, 0.3679, 0.6346], ["Hf", 0.1456, 0.9104, 0.4984], ["O", 0.6608, 0.4619, 0.5144], ["O", 0.9726, 0.1341, 0.7144], ["Ca", 0.4509, 0.5313, 0.2682], ["Hf", 0.643, 0.1532, 0.5309], ["Ca", 0.3604, 0.3113, 0.6979], ["O", 0.5131, 0.3304, 0.4353], ["O", 0.5083, 0.2081, 0.5433], ["O", 0.2123, 0.8846, 0.8839], ["O", 0.7515, 0.0473, 0.3183], ["Ca", 0.6884, 0.6914, 0.6602], ["O", 0.4944, 0.7578, 0.7747], ["O", 0.3353, 0.5523, 0.5237], ["O", 0.2141, 0.1246, 0.6567], ["O", 0.5186, 0.9968, 0.5915], ["O", 0.2314, 0.0949, 0.5437], ["Hf", 0.8634, 0.7818, 0.4481], ["O", 0.6602, 0.3978, 0.789], ["O", 0.3104, 0.4099, 0.3301], ["Hf", 0.3992, 0.8354, 0.5454], ["Ca", 0.1294, 0.3896, 0.8274], ["Ca", 0.8654, 0.9989, 0.3704], ["O", 0.4348, 0.5413, 0.4314], ["O", 0.2898, 0.5742, 0.7076], ["O", 0.516, 0.9861, 0.4886], ["Ca", 0.4248, 0.9915, 0.8829], ["O", 0.7512, 0.4816, 0.6173], ["Hf", 0.903, 0.4487, 0.6316], ["Hf", 0.5781, 0.4, 0.5839], ["O", 0.2737, 0.3785, 0.7675], ["O", 0.47, 0.3629, 0.2396], ["O", 0.56, 0.9197, 0.8589], ["Ca", 0.4096, 0.5833, 0.6317], ["O", 0.7587, 0.6219, 0.7255], ["Hf", 0.5629, 0.9468, 0.7829], ["O", 0.3959, 0.2059, 0.7621], ["O", 0.2712, 0.8964, 0.5521], ["Ca", 0.9108, 0.3113, 0.4689], ["Ca", 0.8682, 0.6041, 0.5369], ["O", 0.1619, 0.7699, 0.7683], ["O", 0.1353, 0.434, 0.4568], ["O", 0.5373, 0.0651, 0.358], ["O", 0.9923, 0.6298, 0.3483], ["O", 0.7485, 0.6011, 0.4261], ["Ca", 0.8765, 0.9474, 0.7864], ["O", 0.0487, 0.1714, 0.348], ["Hf", 0.2523, 0.3851, 0.4891], ["O", 0.8885, 0.8625, 0.6554], ["O", 0.1697, 0.8475, 0.4157], ["Ca", 0.133, 0.3873, 0.3699], ["O", 0.7298, 0.3991, 0.3648], ["O", 0.2984, 0.0534, 0.4531], ["O", 0.9252, 0.8245, 0.3679], ["Hf", 0.0276, 0.0258, 0.6803], ["O", 0.974, 0.3235, 0.7668], ["O", 0.1137, 0.2881, 0.5394], ["O", 0.5732, 0.5392, 0.3358], ["O", 0.5621, 0.5494, 0.5948], ["Hf", 0.1977, 0.2157, 0.5891], ["O", 0.7949, 0.2919, 0.5677], ["O", 0.1899, 0.2711, 0.8711], ["O", 0.8039, 0.5027, 0.2695], ["O", 0.4676, 0.7218, 0.2936], ["O", 0.4364, 0.0093, 0.7963], ["Ca", 0.6061, 0.3146, 0.2868], ["Ca", 0.5505, 0.9381, 0.2893], ["O", 0.4958, 0.2856, 0.6453], ["Hf", 0.5981, 0.9523, 0.6498], ["O", 0.7825, 0.7454, 0.519], ["O", 0.5213, 0.7785, 0.5137], ["Ca", 0.2521, 0.9783, 0.7514], ["Hf", 0.3896, 0.2154, 0.4898], ["O", 0.5816, 0.791, 0.6361], ["Hf", 0.7126, 0.4184, 0.4435], ["O", 0.7385, 0.0003, 0.756], ["Ca", 0.9807, 0.7334, 0.7276], ["Ca", 0.0875, 0.6985, 0.844], ["O", 0.7802, 0.2692, 0.2953], ["O", 0.2783, 0.7437, 0.4847], ["O", 0.4832, 0.202, 0.8676], ["Ca", 0.8602, 0.4189, 0.7932], ["O", 0.9127, 0.3298, 0.3815], ["O", 0.4106, 0.2504, 0.3349], ["Ca", 0.5661, 0.7088, 0.3685], ["O", 0.4937, 0.815, 0.4144], ["Ca", 0.253, 0.6566, 0.3056], ["O", 0.2449, 0.6175, 0.3885], ["O", 0.0171, 0.6241, 0.6653], ["Ca", 0.9415, 0.2183, 0.2807], ["O", 0.0616, 0.4512, 0.2959], ["O", 0.73, 0.839, 0.4276], ["Ca", 0.1297, 0.3693, 0.7015], ["Hf", 0.3561, 0.6543, 0.4492], ["O", 0.3686, 0.339, 0.5377], ["O", 0.4859, 0.9312, 0.7063], ["O", 0.7688, 0.0796, 0.4212], ["O", 0.3276, 0.5748, 0.8438], ["Hf", 0.5382, 0.2056, 0.798], ["Hf", 0.4094, 0.5656, 0.7602], ["Ca", 0.2853, 0.7515, 0.7106], ["O", 0.888, 0.48, 0.4674], ["Hf", 0.7234, 0.1689, 0.367], ["Ca", 0.9014, 0.1875, 0.5902], ["Hf", 0.9068, 0.4423, 0.3239], ["O", 0.6914, 0.2378, 0.46], ["Hf", 0.8274, 0.185, 0.7281], ["O", 0.5274, 0.5361, 0.8169], ["Ca", 0.9115, 0.9034, 0.5683], ["O", 0.9943, 0.739, 0.4758], ["Ca", 0.1455, 0.0864, 0.403], ["O", 0.8907, 0.6187, 0.8121], ["O", 0.5097, 0.0906, 0.2525], ["O", 0.8167, 0.356, 0.6992], ["O", 0.114, 0.2554, 0.2338], ["O", 0.288, 0.7117, 0.6026], ["Ca", 0.5746, 0.6104, 0.5103], ["Ca", 0.5591, 0.7318, 0.8555], ["Ca", 0.7849, 0.6118, 0.3416], ["O", 0.0159, 0.4817, 0.8594], ["O", 0.023, 0.572, 0.5705], ["O", 0.2229, 0.882, 0.664], ["O", 0.0454, 0.9464, 0.7465], ["Ca", 0.3866, 0.9306, 0.419], ["O", 0.7454, 0.0556, 0.5277], ["O", 0.2575, 0.839, 0.3144], ["O", 0.278, 0.2777, 0.4355], ["Ca", 0.3758, 0.3232, 0.8317], ["H", 0.8327, 0.5265, 0.2344], ["H", 0.1435, 0.3324, 0.2149], ["H", 0.4714, 0.3498, 0.2029], ["H", 0.493, 0.0888, 0.216], ["H", 0.9871, 0.4617, 0.8947], ["H", 0.1756, 0.9313, 0.8969], ["H", 0.3309, 0.5228, 0.8712], ["H", 0.1605, 0.229, 0.9037]]}, "structure_after_r2scan": {"lattice_angstrom": [[12.271, 0.0, 0.0], [-6.135, 10.627, 0.0], [0.0, 0.0, 25.759]], "sites_fractional": [["Mo", 0.1889, 0.6279, 0.0583], ["Te", 0.8389, 0.292, 0.985], ["Te", 0.839, 0.2949, 0.1323], ["Mo", 0.3179, 0.9418, 0.059], ["Te", 0.0038, 0.628, 0.9956], ["Te", 0.0026, 0.6252, 0.1209], ["Mo", 0.1848, 0.1267, 0.0601], ["Te", 0.8383, 0.7929, 0.9853], ["Te", 0.8368, 0.7911, 0.1328], ["Mo", 0.3228, 0.446, 0.0585], ["Te", 0.9995, 0.1234, 0.997], ["Te", 0.998, 0.1235, 0.1224], ["Mo", 0.5049, 0.8149, 0.0595], ["Te", 0.1721, 0.4604, 0.9856], ["Te", 0.1729, 0.4624, 0.1312], ["Mo", 0.5068, 0.3121, 0.0581], ["Te", 0.1698, 0.9638, 0.9872], ["Te", 0.1705, 0.9609, 0.1327], ["Mo", 0.6917, 0.6256, 0.0586], ["Te", 0.3378, 0.2931, 0.9865], ["Te", 0.3364, 0.2935, 0.13], ["Mo", 0.8142, 0.9365, 0.0595], ["Te", 0.5086, 0.6315, 0.9964], ["Te", 0.5078, 0.6293, 0.1216], ["Mo", 0.6931, 0.1262, 0.059], ["Te", 0.3381, 0.7942, 0.9859], ["Te", 0.336, 0.7936, 0.1324], ["Mo", 0.8188, 0.4401, 0.0574], ["Te", 0.5073, 0.1257, 0.9968], ["Te", 0.5064, 0.127, 0.1197], ["Mo", 0.0035, 0.8121, 0.0594], ["Te", 0.6707, 0.4591, 0.984], ["Te", 0.6734, 0.4585, 0.1317], ["Mo", 0.0047, 0.3116, 0.059], ["Te", 0.6708, 0.9591, 0.9852], ["Te", 0.6701, 0.9602, 0.1334], ["O", 0.01, 0.3827, 0.6339], ["Ca", 0.3527, 0.0747, 0.6121], ["Ca", 0.0728, 0.634, 0.4392], ["Ca", 0.6575, 0.417, 0.7025], ["Ca", 0.3636, 0.0693, 0.3156], ["Ca", 0.1512, 0.5084, 0.5725], ["O", 0.6875, 0.1845, 0.7799], ["Ca", 0.2025, 0.2173, 0.2939], ["O", 0.7565, 0.7727, 0.8302], ["Hf", 0.1307, 0.7624, 0.6082], ["O", 0.0126, 0.9719, 0.4734], ["O", 0.1617, 0.018, 0.3258], ["Hf", 0.4275, 0.4034, 0.3771], ["Hf", 0.7218, 0.604, 0.8028], ["O", 0.0109, 0.1022, 0.6066], ["Hf", 0.644, 0.9397, 0.4683], ["O", 0.0356, 0.8318, 0.5707], ["Hf", 0.0982, 0.8367, 0.348], ["O", 0.4981, 0.5413, 0.7039], ["O", 0.7606, 0.1109, 0.6597], ["O", 0.2554, 0.3766, 0.6353], ["Hf", 0.1408, 0.9198, 0.4993], ["O", 0.6558, 0.4692, 0.5149], ["O", 0.9729, 0.1416, 0.7161], ["Ca", 0.4505, 0.5456, 0.2693], ["Hf", 0.6364, 0.163, 0.5312], ["Ca", 0.3573, 0.3182, 0.6979], ["O", 0.5066, 0.3401, 0.434], ["O", 0.5016, 0.2176, 0.5431], ["O", 0.2058, 0.8707, 0.8897], ["O", 0.7413, 0.0566, 0.3191], ["Ca", 0.6886, 0.6958, 0.6606], ["O", 0.5044, 0.7665, 0.7758], ["O", 0.3276, 0.5599, 0.5216], ["O", 0.2119, 0.1326, 0.6568], ["O", 0.5137, 0.0059, 0.5917], ["O", 0.2265, 0.1034, 0.544], ["Hf", 0.8593, 0.791, 0.4495], ["O", 0.659, 0.4051, 0.7933], ["O", 0.3025, 0.4188, 0.3282], ["Hf", 0.3946, 0.8439, 0.5451], ["Ca", 0.1285, 0.3904, 0.8277], ["Ca", 0.8564, 0.0075, 0.3708], ["O", 0.4314, 0.5518, 0.4293], ["O", 0.2911, 0.5839, 0.7096], ["O", 0.5107, 0.9953, 0.489], ["Ca", 0.4184, 0.992, 0.8817], ["O", 0.748, 0.4946, 0.6201], ["Hf", 0.8992, 0.4586, 0.6341], ["Hf", 0.5769, 0.4083, 0.585], ["O", 0.2747, 0.386, 0.7685], ["O", 0.5159, 0.4195, 0.2324], ["O", 0.5526, 0.9223, 0.8608], ["Ca", 0.4084, 0.5916, 0.6321], ["O", 0.7575, 0.6315, 0.7295], ["Hf", 0.5651, 0.954, 0.7845], ["O", 0.402, 0.2176, 0.7618], ["O", 0.2664, 0.9039, 0.5517], ["Ca", 0.9026, 0.3153, 0.4685], ["Ca", 0.8643, 0.6117, 0.5373], ["O", 0.1663, 0.7825, 0.7682], ["O", 0.1211, 0.4338, 0.457], ["O", 0.5305, 0.0769, 0.3597], ["O", 0.9916, 0.6403, 0.3484], ["O", 0.7434, 0.6107, 0.4268], ["Ca", 0.8796, 0.9499, 0.7889], ["O", 0.0385, 0.1785, 0.3474], ["Hf", 0.2425, 0.3912, 0.4888], ["O", 0.8869, 0.8691, 0.6574], ["O", 0.1638, 0.8568, 0.4165], ["Ca", 0.1258, 0.3949, 0.3702], ["O", 0.7266, 0.4089, 0.3646], ["O", 0.2921, 0.0642, 0.4529], ["O", 0.923, 0.8354, 0.3693], ["Hf", 0.0262, 0.0336, 0.6809], ["O", 0.9754, 0.3327, 0.7673], ["O", 0.107, 0.2964, 0.5409], ["O", 0.5691, 0.5492, 0.3364], ["O", 0.5565, 0.5551, 0.5948], ["Hf", 0.1927, 0.2242, 0.5893], ["O", 0.7845, 0.2999, 0.5705], ["O", 0.1871, 0.2697, 0.8716], ["O", 0.8065, 0.5185, 0.2702], ["O", 0.4627, 0.7316, 0.2944], ["O", 0.4364, 0.0164, 0.7966], ["Ca", 0.6063, 0.332, 0.2861], ["Ca", 0.5361, 0.9464, 0.2938], ["O", 0.4937, 0.2931, 0.6458], ["Hf", 0.5951, 0.9599, 0.6487], ["O", 0.7786, 0.7526, 0.5202], ["O", 0.5171, 0.7875, 0.5133], ["Ca", 0.2558, 0.9896, 0.7471], ["Hf", 0.3838, 0.2262, 0.4892], ["O", 0.5826, 0.7998, 0.6368], ["Hf", 0.7069, 0.4277, 0.4437], ["O", 0.7478, 0.0147, 0.7661], ["Ca", 0.9807, 0.7415, 0.7294], ["Ca", 0.0935, 0.6936, 0.8417], ["O", 0.7741, 0.2805, 0.2944], ["O", 0.2744, 0.7523, 0.4845], ["O", 0.4754, 0.2035, 0.8695], ["Ca", 0.8564, 0.4204, 0.794], ["O", 0.9076, 0.3386, 0.3806], ["O", 0.4056, 0.2657, 0.3292], ["Ca", 0.5656, 0.7196, 0.3695], ["O", 0.4909, 0.8265, 0.4137], ["Ca", 0.2488, 0.6655, 0.3084], ["O", 0.2376, 0.6228, 0.3901], ["O", 0.0173, 0.6347, 0.6665], ["Ca", 0.9263, 0.223, 0.2807], ["O", 0.0563, 0.4573, 0.2945], ["O", 0.7267, 0.85, 0.4289], ["Ca", 0.1285, 0.3802, 0.7017], ["Hf", 0.3552, 0.6652, 0.4489], ["O", 0.3589, 0.3466, 0.5369], ["O", 0.4904, 0.9373, 0.708], ["O", 0.7632, 0.0909, 0.4214], ["O", 0.3233, 0.5841, 0.8434], ["Hf", 0.5378, 0.2114, 0.8004], ["Hf", 0.4107, 0.5734, 0.7608], ["Ca", 0.2843, 0.76, 0.7085], ["O", 0.8813, 0.487, 0.4678], ["Hf", 0.7167, 0.1811, 0.3677], ["Ca", 0.896, 0.1964, 0.5912], ["Hf", 0.9044, 0.453, 0.3235], ["O", 0.6845, 0.2464, 0.46], ["Hf", 0.8285, 0.1894, 0.731], ["O", 0.5278, 0.544, 0.8189], ["Ca", 0.9066, 0.9112, 0.5695], ["O", 0.9896, 0.7474, 0.4767], ["Ca", 0.1357, 0.0909, 0.4043], ["O", 0.895, 0.6233, 0.8133], ["O", 0.5034, 0.1066, 0.2526], ["O", 0.8144, 0.3665, 0.7014], ["O", 0.102, 0.2665, 0.2307], ["O", 0.2861, 0.7203, 0.6032], ["Ca", 0.5713, 0.617, 0.5102], ["Ca", 0.5607, 0.7382, 0.856], ["Ca", 0.7823, 0.6223, 0.3426], ["O", 0.0133, 0.4782, 0.8611], ["O", 0.019, 0.5819, 0.5715], ["O", 0.2242, 0.8918, 0.6636], ["O", 0.0492, 0.9563, 0.7472], ["Ca", 0.3798, 0.9389, 0.4196], ["O", 0.7412, 0.0672, 0.5279], ["O", 0.2596, 0.8521, 0.3174], ["O", 0.2699, 0.2865, 0.4337], ["Ca", 0.3762, 0.3302, 0.8316], ["H", 0.8332, 0.5452, 0.2351], ["H", 0.132, 0.3558, 0.233], ["H", 0.4659, 0.3577, 0.2066], ["H", 0.4959, 0.1113, 0.2157], ["H", 0.9819, 0.4668, 0.896], ["H", 0.17, 0.9225, 0.8806], ["H", 0.3277, 0.5382, 0.8731], ["H", 0.1492, 0.2147, 0.9007]]}, "definitions": "The barrier for holes is the channel's valence edge less the insulator's, and that for electrons is the insulator's conduction edge less the channel's. By our own rule, the glass's valence edge passes over one filled level for every 20 anions, which in oxides usually puts it 0.2 to 0.7 eV under the highest, and with nitrogen can put it further. Its conduction edge passes over up to as many empty levels that are spread over fewer than ten atoms.", "run_times": ["r²SCAN and HSE06 on the channel in our DFT code, 2 runs (3 to 12 atoms): 17 to 235 s each on 16 vCPUs (AMD EPYC, Intel Xeon).", "melt, quench and vibrations of the glass with PET-MAD, 6 runs (108 atoms): 1,564 to 2,542 s each on 4 vCPUs (AMD EPYC).", "r²SCAN relaxation of the glass in our DFT code, 6 runs (108 atoms): 190 to 633 s each on 16 vCPUs (AMD EPYC, Intel Xeon).", "levels of the glass in our DFT code, once with HSE06 and twice with dielectric-dependent PBE0, 6 runs (108 atoms): 453 to 905 s each on 16 vCPUs (AMD EPYC, Intel Xeon).", "melt and quench of the film with PET-MAD, 16 runs (156 atoms): 2,237 to 2,769 s each on 4 vCPUs (AMD EPYC).", "relaxation of the sheet on the film with PET-MAD and D3, 16 runs (192 atoms): 594 to 1,136 s each on 4 vCPUs (AMD EPYC).", "r²SCAN+rVV10 relaxation of the stack in our DFT code, 16 runs (192 atoms): 153 to 518 s each on 16 vCPUs (AMD EPYC, Intel Xeon)."]}